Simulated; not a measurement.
{"property": "adsorption energy", "adsorbate": "AsH3", "adsorbate_name": "arsine", "adsorbate_formula": "H3As", "surface": "Ru(0001), with a full layer of H in fcc hollows", "series": ["Adsorption of the hydrides of Ge, As, Se and Br on Ru(0001), with a full layer of H in fcc hollows, changing the element", "Adsorption of the hydrides of group 15 on Ru(0001), with a full layer of H in fcc hollows, changing the element", "Adsorption of the compounds MH3 on Ru(0001), with a full layer of H in fcc hollows, changing the central atom M", "Adsorption of AsH3 on Ru(0001), changing how the surface is ended"], "definition": "The energy of the slab with one adsorbate, less those of the relaxed clean slab and the free adsorbate, so that a negative one means binding. It has no zero-point, thermal or spin–orbit term.", "method": "Plane-wave PAW DFT, with a dipole correction and Gaussian smearing of 0.2 eV, extrapolated to none. r²SCAN+rVV10 relaxed the slabs at a cutoff of 570 eV with a shifted 2×2 mesh, and their energies are single points with a shifted 3×3 mesh. rev-vdW-DF2, vdW-DF2 and RPBE each relaxed the lowest structure and its references again, with no search of its own (so a looser form may be lower in it) and with the slab scaled to its own lattice, at 510 eV (570 for vdW-DF2). The free adsorbate is in a box, at Γ with 0.01 eV of smearing. The DFT code's cutoffs are the middle of a smooth edge, and its single points have its search for lower electronic states. The slab's runs have no spin.", "slab": "The slab was cut from the bulk crystal, with 4 atomic layers. The lowest 2 are held at the bulk's places. Its cell has 64 Ru and 16 H, and one adsorbate on one side, which is 0.99 per nm².", "search": "The learned potential PET-MAD with D3 and another learned potential proposed poses from 208 starts and 48 further moves. DFT took a few steps in 10 trials, and went on to relax 4. The search was for the whole molecule, and didn't look for its reactions, whose products may lie much lower. Starts were put in contact, so a barrier may lie between the gas and a structure here.", "known_errors": "This sort of face wasn't checked against measurements. On others r²SCAN+rVV10 mostly bound small adsorbates too strongly, with mean errors of 23% for atoms, radicals and CO on bare metals, 31% for other molecules there and 41% on bare conducting compounds. Against the RPA on its own structures, on Cu, Ru, Mo and TiN, r²SCAN+rVV10 bound molecules more strongly by 0.42 eV on average (44%, in 38 cases), and atoms and radicals by 0.45 eV (12%, in 17). rev-vdW-DF2 did so by 21% and 13%. In 70 random cases, two searches that were at least as thorough as this one differed by over 0.05 eV in five (by up to 1.2 eV, or about 50%), and in a sixth only one of them found a minimum with the molecule whole. So a lower structure is missed in a few per cent or more. In 25 cases, 1.3 to 2 times the area moved the energy by 0.02 eV on average (1%), and 0.19 at most. On ten metallic faces two more held layers moved CO's and O's energies by 0.06 eV on average (2%), and by 0.13 at most.", "adsorption_energy_eV": {"r²SCAN+rVV10": -0.27, "rev-vdW-DF2": -0.18, "vdW-DF2": -0.2, "RPBE": 0.32}, "agreement": "The functionals disagree on the sign, which is negative only in r²SCAN+rVV10, rev-vdW-DF2 and vdW-DF2. They span 0.59 eV, or 219% of r²SCAN+rVV10's value.", "in_r²SCAN+rVV10": {"geometry": {"about": "A bond here is a distance within 0.4 Å of the sum of two covalent radii, or 0.3 Å with H.", "binding": "Its As is bonded to 1 Ru of the surface.", "bonds_to_the_surface": {"adsorbate As (which had bonds to 3 H) to surface Ru (which had 3 H among its neighbours)": {"ang": [2.51], "bond_index_ICOBI": [0.42]}}, "height_of_its_lowest_As_over_the_outermost_Ru_ang": 2.71, "its_most_changed_bonds_free_and_adsorbed_ang": {"As–H": [[1.516, 1.507], [1.516, 1.507], [1.516, 1.508]]}, "angles_free_and_adsorbed_deg": {"at its bonded As": [[91.4, 91.4, 91.5], [99.2, 99.2, 99.3]]}, "largest_move_in_the_slab_but_for_H_ang": {"Ru": 0.21}, "shortest_distance_to_its_periodic_images_ang": 8.49}, "parts_of_the_energy_eV": {"straining_the_slab": 0.33, "straining_the_adsorbate": 0.11, "joining_the_two_in_those_shapes": -0.71}, "rVV10's_term_within_the_whole_eV": -0.27, "bader_charges_e": {"net_on_the_adsorbate's_atoms": 0.27, "at_its_closest_bonds_before_and_after": {"adsorbate As (which had bonds to 3 H)": [0.75, 0.91], "surface Ru (which had 3 H among its neighbours)": [0.21, 0.22]}}, "dipole_of_the_free_adsorbate_debye": 0.24, "work_function_clean_and_covered_eV": [5.08, 4.25], "d_band_centre_of_the_clean_site_from_the_fermi_level_eV": {"Ru": -1.82}, "vibrations": {"about": "Harmonic and unscaled. The slab is fixed but for atoms bonded to the adsorbate (unless 6.5 or more times as heavy as their partner), so some modes are partly the slab's. The zero-point change is with all of it fixed. The adsorbed list has only modes with over 12% of their kinetic energy on the adsorbate. Modes against the surface are rough, and those under 100 cm⁻¹ aren't listed.", "free_per_cm": [2204, 2204, 2187, 1021, 1020, 929], "adsorbed_per_cm": [2227, 2226, 2197, 985, 984, 883, 437, 437, 155, 116], "change_of_zero_point_energy_on_adsorption_eV": 0.07}, "other_relaxed_structures": [{"binding": "No atom of it is within bonding distance of the surface, and it has no ordinary hydrogen bond.", "energy_from_the_same_zero_eV": -0.24}], "structure": {"about": "In Å, from the slab's nearest atom, with z along the outward normal.", "cell_ang": [[10.788, 0.0, 0.0], [-5.394, 9.343, 0.0], [0.0, 0.0, 24.0]], "adsorbate": ["As -1.48 0.86 1.72", "H -0.34 1.52 2.44", "H -2.63 1.52 2.43", "H -1.49 -0.47 2.44"], "nearest_atoms_of_the_slab": ["H 0.00 0.00 0.00", "H -2.97 -0.01 0.00", "H -1.48 2.57 0.00", "Ru -1.48 0.85 -0.79", "H -4.17 2.41 0.04", "H -1.48 -2.25 0.04", "H 1.21 2.41 0.04", "Ru -4.20 0.85 -1.00", "Ru -2.84 3.21 -1.00", "Ru -2.84 -1.51 -1.00", "Ru -0.11 3.21 -1.00", "Ru -0.12 -1.50 -1.01", "Ru 1.24 0.86 -1.01"]}}, "as_the_other_functionals_relaxed_it": {"rev-vdW-DF2": {"lattice_longer_by_percent": 0.5, "bond_from_its_As_to_Ru_ang": 2.58}, "vdW-DF2": {"lattice_longer_by_percent": 3.6, "binding": "No atom of it is within bonding distance of the surface, and it has no ordinary hydrogen bond.", "distance_from_its_As_to_Ru_ang": 4.22}, "RPBE": {"lattice_longer_by_percent": 1.4, "bond_from_its_As_to_Ru_ang": 2.61}}, "orbital_levels_from_the_vacuum_eV": {"about": "An empty level within 1.2 eV of the vacuum is left out.", "r²SCAN+rVV10": {"free_adsorbate": {"highest_filled": -7.06}}}, "runs_below": "They are those on the slab with its adsorbate, and any that ran out of memory. The references' had like inputs, and are left out with their warnings. The first steps were stopped after six on purpose, which the DFT code can call a failure.", "run_times": ["relaxations with a learned potential, and not DFT (84 atoms): 9 s on one shared H100.", "search for poses with the learned potential PET-MAD-S 1.6.0 and D3 (84 atoms): 688 s on 16 vCPUs (AMD EPYC).", "r²SCAN+rVV10 first steps from several poses in the DFT code, 3 runs (84 atoms): 297 to 965 s each on 8 vCPUs (AMD EPYC).", "r²SCAN+rVV10 relaxation (84 atoms): 150 s on 8 vCPUs (Intel Xeon).", "r²SCAN+rVV10 forces at displaced structures, for vibrations, in the DFT code (84 atoms): 1,532 s on 8 vCPUs (AMD EPYC).", "r²SCAN+rVV10 single point, 4 runs (84 atoms): 445 to 812 s each on 8 vCPUs (AMD EPYC, Intel Xeon).", "rev-vdW-DF2 relaxation (84 atoms): 123 s on 8 vCPUs (AMD EPYC).", "rev-vdW-DF2 single point (84 atoms): 93 s on 8 vCPUs (AMD EPYC).", "vdW-DF2 relaxation (84 atoms): 543 s on 8 vCPUs (AMD EPYC).", "vdW-DF2 single point (84 atoms): 143 s on 8 vCPUs (Intel Xeon).", "RPBE relaxation (84 atoms): 78 s on 8 vCPUs (AMD EPYC).", "RPBE single point (84 atoms): 153 s on 8 vCPUs (AMD EPYC)."]}